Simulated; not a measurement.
{"material": "amorphous SiO₂/largely crystalline HfO₂ with an oxide layer of 75% Ho and 25% Nb", "family": "dipole layers between amorphous silica and largely crystalline hafnia", "design": {"dopant": "Nb", "codopant": "Ho", "share": 75}, "added_cations_1e14_per_cm2": {"Ho": 5.44, "Nb": 1.81}, "method": "Learned potentials made this structure. NEP89 quenched the two films, and PET-MAD relaxed them, and then, with every mass set to 25 u, melted the middle of the stack at 5000 K, held it at 3200 K for 4.5 ps, cooled it to 1400 K in 9 ps and then to 100 K, and relaxed it. r²SCAN in our DFT code at 500 eV (PAW, Γ point, dipole correction) then relaxed it for up to 12 steps, towards 0.12 eV/Å. Atoms tagged 0 stayed where the potentials put them, and those tagged 2 moved as one body. The undoped stacks' and crystalline oxides' values were calculated beforehand in our DFT code, with the same PAW files. A threshold shift is the vacuum step of a blank, which is the same stack with a layer of HfO₂, less this stack's. The learned potential is poor for open 4f shells, so it melted Y in place of Ho, and only the DFT relaxation tells the two apart. There Ho is trivalent, with its 4f electrons held in the core, so their levels are left out of the gap.", "check_against_measurements": "This method missed its check: for six elements, differences between mean shifts were 0.32 V off, where 0.25 was allowed and predicting no change gives 0.44. That supports a large change's direction, and not its size. The other quantities are unchecked. No measured shift was compared for Ho. No measured shift was compared for Nb.", "limits": "There is no silicon channel, gate metal or fixed charge, and the layer was put at the interface by hand. The potentials have no explicit long-range electrostatics. PET-MAD's energies favour large dipoles more than r²SCAN's do, so it probably exaggerates differences between layers. The slab's free faces can set its gap. The melt's height is fixed by an assumed volume for each oxide, which the added thickness mostly repeats.", "note": "This is one small glass. Its step scatters from glass to glass by 0.6 to 1.2 V, depending on the layer, so only the mean of many is a prediction. A state's shares are as our DFT code divides it among the atoms, and another division would give other shares.", "caution": "Some of these results are doubtful; see the notes after them.", "zero_of_the_shifts": "The blank only adds HfO₂ to HfO₂, which should shift nothing, yet its vacuum step lies 0.26 ± 0.05 V from that of the stack with no layer, for an unknown cause. So the zero of these shifts is unsure by about that much, and those from the blank were mostly more negative than the measured ones.", "threshold_shift_of_all_cells_V": {"mean": -0.393, "standard_error": 0.077, "cells": 127, "mean_from_the_stack_with_no_layer": -0.137}, "r2SCAN": {"vacuum_step_hafnia_less_silica_eV": -0.686, "slab_gap_eV": 3.842, "highest_filled_state_shares": {"O": 0.95, "Si": 0.0, "Hf": 0.05, "Ho": 0.0, "Nb": 0.0}, "lowest_empty_state_shares": {"O": 0.33, "Si": 0.01, "Hf": 0.02, "Ho": 0.03, "Nb": 0.61}, "threshold_shift_V": -0.405, "largest_force_left_eV_per_angstrom": 0.076, "dopants": {"Ho": {"effective_coordination_number": 4.91, "oxygen_bond_angstrom": 2.257, "share_of_its_oxygens_on_Si": 0.16, "share_of_its_oxygens_on_Hf": 0.76}, "Nb": {"effective_coordination_number": 3.94, "oxygen_bond_angstrom": 1.857, "share_of_its_oxygens_on_Si": 0.25, "share_of_its_oxygens_on_Hf": 0.5}}, "Si_O_Si_bridges": 45, "oxygens_on_one_Si": 6, "O_O_bonds": 0}, "structure_from_the_learned_potentials": {"cell_angstrom": [10.5, 10.5, 30.0], "elements": "O O O Si O O Si Si O O O O O O Si O O Si Si O O O Si O O Si Si Si Si O O O Si Si O O O O O O O O O Si O Si O O O O O O Si Si Si O Si O Si O Si O O Si O Si Si O O O O O O O Hf Hf O O O Hf O O O Hf O Hf Hf O O O O Hf O Hf O O Hf O Hf O Hf O O Hf O Hf O O O O O O Hf O O O O Hf Hf Hf O O O O O Hf O Hf O O O Hf Hf Hf O O Hf O Hf O O O O O O O O Ho O Nb O O O Ho Ho O O O Ho O O O Ho Nb O Ho", "tags": "0101010001001100011110011111000000101000011100110011001110000000111100112121111221111222211111112111122221221222211122112221111212112112212211211111111111111111111111", "positions_angstrom": [[1.491, 1.993, 9.086], [2.188, 4.298, 10.535], [9.067, 2.102, 5.58], [3.816, 7.71, 12.35], [9.126, 8.83, 7.738], [3.011, 6.246, 12.258], [10.117, 4.784, 8.462], [3.852, 3.66, 6.749], [1.049, 8.034, 7.805], [4.219, 8.234, 10.842], [8.272, 7.332, 5.738], [5.706, 0.946, 8.307], [6.946, 2.338, 9.791], [0.319, 10.11, 9.332], [5.2, 6.271, 7.364], [8.322, 10.027, 5.543], [3.523, 3.583, 8.309], [0.819, 0.903, 10.174], [9.712, 6.333, 10.815], [8.587, 3.576, 12.051], [8.558, 0.988, 12.579], [2.605, 4.09, 5.837], [10.39, 8.672, 8.74], [1.688, 0.338, 11.429], [0.558, 6.237, 11.798], [5.739, 2.686, 10.847], [7.182, 0.388, 11.957], [7.493, 4.762, 12.092], [1.323, 4.971, 6.212], [8.034, 4.657, 5.934], [4.728, 7.453, 6.358], [4.507, 6.543, 8.811], [7.152, 0.854, 9.058], [3.943, 8.838, 6.654], [2.229, 6.946, 9.873], [4.949, 4.838, 6.659], [10.036, 4.936, 10.022], [9.481, 3.463, 7.758], [6.614, 1.457, 5.861], [8.233, 0.871, 7.839], [0.058, 4.29, 5.472], [7.348, 10.395, 10.364], [3.529, 0.76, 13.273], [3.604, 7.731, 9.415], [1.112, 4.947, 7.84], [1.286, 8.006, 6.192], [10.116, 1.82, 10.755], [4.134, 2.54, 10.478], [4.82, 10.1, 6.227], [6.773, 6.34, 7.625], [6.132, 4.194, 11.342], [9.901, 7.697, 9.972], [9.26, 3.594, 6.141], [5.319, 1.043, 6.717], [2.794, 3.049, 9.625], [2.596, 8.707, 12.887], [2.24, 10.405, 12.951], [9.29, 6.03, 7.823], [9.034, 8.709, 6.113], [0.013, 8.662, 5.464], [8.076, 6.075, 6.741], [2.578, 8.879, 5.804], [1.52, 6.485, 5.715], [8.101, 0.973, 6.216], [4.98, 7.43, 13.38], [2.012, 5.831, 11.045], [9.48, 2.255, 12.17], [1.147, 10.403, 14.141], [3.565, 8.89, 8.233], [4.25, 2.17, 6.321], [6.949, 9.623, 12.938], [6.017, 1.551, 12.036], [6.87, 5.412, 23.83], [7.028, 7.576, 15.222], [4.158, 5.649, 23.93], [5.827, 8.895, 19.406], [8.638, 9.985, 15.683], [2.167, 1.474, 18.143], [3.835, 6.417, 15.762], [4.275, 1.746, 23.969], [8.182, 0.297, 23.972], [9.382, 7.141, 16.729], [5.351, 2.428, 19.267], [2.45, 8.92, 19.848], [9.489, 8.057, 13.604], [6.94, 7.339, 23.143], [1.376, 3.605, 22.36], [5.236, 7.362, 24.362], [10.456, 3.529, 23.949], [7.132, 3.812, 20.556], [1.046, 10.321, 20.481], [3.311, 4.605, 16.463], [6.38, 0.436, 17.852], [7.787, 1.179, 16.611], [8.236, 1.442, 21.586], [2.058, 7.159, 20.837], [9.532, 9.119, 23.765], [4.726, 7.439, 20.151], [3.46, 5.864, 20.002], [4.469, 4.24, 14.586], [7.335, 1.72, 19.688], [7.998, 8.097, 24.536], [8.285, 6.222, 21.998], [9.148, 5.148, 23.523], [5.665, 1.995, 22.536], [4.186, 1.25, 17.982], [2.689, 2.155, 22.887], [4.868, 5.436, 22.115], [0.824, 9.061, 18.361], [2.304, 5.061, 23.366], [2.953, 0.038, 24.129], [8.457, 9.052, 22.054], [6.36, 3.917, 22.381], [4.581, 2.901, 16.833], [3.229, 9.569, 21.732], [4.209, 4.962, 18.369], [10.231, 6.808, 24.009], [4.148, 8.975, 23.599], [7.482, 7.022, 17.319], [5.588, 5.886, 14.648], [4.605, 3.696, 24.444], [5.466, 0.056, 24.089], [7.993, 3.336, 23.428], [7.603, 2.808, 17.849], [7.48, 5.594, 18.78], [9.0, 5.326, 20.172], [5.719, 8.07, 17.527], [9.359, 1.84, 23.306], [7.724, 8.294, 19.025], [0.18, 0.391, 23.916], [3.572, 0.142, 16.25], [6.119, 4.114, 18.192], [6.802, 0.156, 22.463], [0.681, 7.029, 17.616], [10.1, 6.823, 19.419], [2.851, 7.389, 23.825], [1.662, 0.259, 22.396], [9.824, 3.691, 19.618], [1.268, 6.866, 22.618], [5.773, 8.81, 22.196], [0.361, 1.914, 21.755], [10.482, 5.179, 21.921], [0.81, 8.835, 22.732], [6.419, 0.078, 20.431], [1.521, 8.178, 15.969], [9.053, 0.709, 18.939], [2.696, 7.28, 18.466], [0.401, 1.891, 19.413], [6.365, 5.363, 16.522], [8.037, 8.857, 14.344], [2.215, 3.004, 15.397], [10.008, 2.132, 16.146], [3.969, 9.792, 18.836], [9.508, 9.159, 19.859], [0.903, 7.234, 14.084], [8.249, 6.092, 11.435], [7.083, 5.177, 13.559], [0.275, 5.13, 14.628], [1.289, 0.063, 16.295], [0.114, 2.555, 13.29], [1.514, 5.221, 17.088], [2.359, 4.295, 20.713], [3.752, 8.351, 16.746], [0.449, 3.33, 14.991], [6.645, 1.57, 15.165], [4.596, 1.999, 14.655]]}, "structure_after_r2SCAN": {"cell_angstrom": [10.5, 10.5, 30.0], "elements": "O O O Si O O Si Si O O O O O O Si O O Si Si O O O Si O O Si Si Si Si O O O Si Si O O O O O O O O O Si O Si O O O O O O Si Si Si O Si O Si O Si O O Si O Si Si O O O O O O O Hf Hf O O O Hf O O O Hf O Hf Hf O O O O Hf O Hf O O Hf O Hf O Hf O O Hf O Hf O O O O O O Hf O O O O Hf Hf Hf O O O O O Hf O Hf O O O Hf Hf Hf O O Hf O Hf O O O O O O O O Ho O Nb O O O Ho Ho O O O Ho O O O Ho Nb O Ho", "tags": "0101010001001100011110011111000000101000011100110011001110000000111100112121111221111222211111112111122221221222211122112221111212112112212211211111111111111111111111", "positions_angstrom": [[1.491, 1.993, 9.086], [2.185, 4.293, 10.538], [9.067, 2.102, 5.58], [3.721, 7.802, 12.322], [9.126, 8.83, 7.738], [2.966, 6.303, 12.246], [10.117, 4.784, 8.462], [3.852, 3.66, 6.749], [1.049, 8.034, 7.805], [4.146, 8.289, 10.813], [8.272, 7.332, 5.738], [5.706, 0.946, 8.307], [6.943, 2.348, 9.751], [0.321, 10.117, 9.281], [5.2, 6.271, 7.364], [8.322, 10.027, 5.543], [3.523, 3.583, 8.309], [0.766, 0.918, 10.126], [9.697, 6.339, 10.8], [8.506, 3.576, 11.919], [8.521, 1.005, 12.515], [2.605, 4.09, 5.837], [10.39, 8.672, 8.74], [1.617, 0.39, 11.385], [0.541, 6.227, 11.772], [5.714, 2.698, 10.784], [7.134, 0.408, 11.92], [7.432, 4.773, 11.98], [1.323, 4.971, 6.212], [8.034, 4.657, 5.934], [4.728, 7.453, 6.358], [4.507, 6.543, 8.811], [7.152, 0.854, 9.058], [3.943, 8.838, 6.654], [2.216, 6.917, 9.836], [4.949, 4.838, 6.659], [10.035, 4.938, 10.016], [9.481, 3.463, 7.758], [6.614, 1.457, 5.861], [8.233, 0.871, 7.839], [0.058, 4.29, 5.472], [7.324, 10.387, 10.34], [3.543, 0.738, 13.133], [3.583, 7.726, 9.4], [1.112, 4.947, 7.84], [1.286, 8.006, 6.192], [10.0, 1.804, 10.608], [4.113, 2.516, 10.446], [4.82, 10.1, 6.227], [6.773, 6.34, 7.625], [6.076, 4.234, 11.202], [9.909, 7.707, 9.968], [9.26, 3.594, 6.141], [5.319, 1.043, 6.717], [2.778, 3.042, 9.617], [2.47, 8.757, 12.838], [2.187, 10.468, 12.891], [9.29, 6.03, 7.823], [9.034, 8.709, 6.113], [0.013, 8.662, 5.464], [8.076, 6.075, 6.741], [2.578, 8.879, 5.804], [1.52, 6.485, 5.715], [8.101, 0.973, 6.216], [4.911, 7.57, 13.325], [1.996, 5.829, 11.028], [9.413, 2.268, 12.036], [1.097, 10.607, 14.056], [3.565, 8.89, 8.233], [4.25, 2.17, 6.321], [6.901, 9.624, 12.857], [5.986, 1.581, 11.978], [6.724, 5.577, 23.523], [7.082, 7.56, 14.934], [4.012, 5.814, 23.623], [5.801, 8.987, 19.065], [8.583, 10.012, 15.549], [2.073, 1.511, 17.981], [3.706, 6.48, 15.535], [4.128, 1.911, 23.662], [8.036, 0.462, 23.665], [9.375, 7.204, 16.426], [5.245, 2.525, 19.044], [2.308, 9.118, 19.559], [9.578, 8.14, 13.4], [6.793, 7.504, 22.836], [1.229, 3.77, 22.053], [5.09, 7.527, 24.056], [10.309, 3.694, 23.642], [6.965, 3.988, 20.225], [0.86, 10.478, 20.196], [3.222, 4.668, 16.257], [6.27, 0.543, 17.596], [7.722, 1.256, 16.38], [8.091, 1.618, 21.286], [2.104, 7.374, 20.616], [9.386, 9.285, 23.458], [4.931, 7.38, 19.775], [3.434, 6.02, 19.768], [4.379, 4.281, 14.385], [7.21, 1.833, 19.406], [7.852, 8.262, 24.229], [8.139, 6.387, 21.692], [9.002, 5.314, 23.216], [5.519, 2.161, 22.229], [4.1, 1.333, 17.77], [2.542, 2.321, 22.58], [4.722, 5.601, 21.808], [0.709, 9.214, 18.088], [2.157, 5.227, 23.06], [2.806, 0.203, 23.822], [8.311, 9.218, 21.747], [6.214, 4.083, 22.074], [4.471, 2.954, 16.613], [3.098, 9.783, 21.403], [4.104, 5.044, 18.131], [10.085, 6.974, 23.702], [4.001, 9.141, 23.292], [7.45, 7.127, 17.019], [5.486, 5.929, 14.472], [4.459, 3.862, 24.137], [5.32, 0.222, 23.782], [7.847, 3.501, 23.121], [7.471, 2.923, 17.573], [7.484, 5.717, 18.466], [8.92, 5.486, 19.901], [5.699, 8.221, 17.153], [9.213, 2.006, 22.999], [7.706, 8.426, 18.664], [0.034, 0.556, 23.61], [3.486, 0.23, 16.054], [6.049, 4.255, 18.016], [6.656, 0.321, 22.156], [0.62, 7.153, 17.408], [10.058, 7.006, 19.217], [2.705, 7.554, 23.518], [1.515, 0.425, 22.089], [9.723, 3.835, 19.362], [1.121, 7.032, 22.311], [5.626, 8.975, 21.889], [0.214, 2.077, 21.44], [10.347, 5.351, 21.623], [0.663, 9.001, 22.425], [6.341, 0.169, 20.126], [1.472, 8.286, 15.774], [8.934, 0.822, 18.654], [2.638, 7.445, 18.231], [0.243, 2.0, 19.131], [6.238, 5.472, 16.319], [8.098, 8.882, 14.171], [2.114, 3.075, 15.233], [9.918, 2.137, 16.0], [3.91, 9.837, 18.579], [9.395, 9.307, 19.609], [0.852, 7.148, 14.03], [8.204, 6.105, 11.347], [6.998, 5.161, 13.44], [0.102, 5.099, 14.46], [1.215, 0.131, 16.175], [0.085, 2.587, 13.095], [1.431, 5.372, 16.837], [2.251, 4.479, 20.438], [3.685, 8.44, 16.489], [0.351, 3.323, 14.82], [6.599, 1.637, 14.916], [4.539, 2.045, 14.501]]}, "notes_on_the_results": {"known_limit": "Where our DFT code holds a lanthanide's 4f shell in the core, it uses pslibrary's PAW files with an added f projector. That projector was set by agreement with VASP, so a repeat in VASP isn't wholly independent. "}, "run_times": ["melt and quench of 2 cells with the learned potential PET-MAD, 64 runs (166 atoms): 2,017 to 4,886 s each on 4 vCPUs (AMD EPYC, Intel Xeon).", "r²SCAN relaxation in our DFT code, 128 runs (166 atoms): 128 to 1,450 s each on 16 vCPUs (AMD EPYC, Intel Xeon).", "HSE06 single point in our DFT code, 4 runs (166 atoms): 413 to 630 s each on 16 vCPUs (AMD EPYC)."]}